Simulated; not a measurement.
{"formula": "Ni2O(SO4)", "space_group": "I4_1/amd", "property": "magnetic ground state among collinear orders", "method": {"name": "r²SCAN+U (U = 2.4 eV on Ni)", "program": "dft", "known_error": "On oxides and halides with a U in our tests, it told rightly whether a magnet has a net moment or is an antiferromagnet in 158 of 184, missed measured ordered moments by 0.3 μB on average, and gave an order to 10 of 11 that really have none. Its competing phases and elements may have used any of our builds. Put on one zero, their energies agreed within 0.13 meV per atom in nine of ten, but about one magnetic run in fifty ended in another state."}, "notes": ["The moments are spins alone, and a site's is that within a sphere whose radius is about 0.4 of its atom's shortest bond.", "A label such as O2 counts that element's sites, in the structure's order.", "In our tests on oxides of divalent Mn or Ni, the gap in r²SCAN with a U was mostly too narrow, by up to 1.8 eV."], "caution": "Some of these results are doubtful; see the notes after them.", "values": {"magnetic_order": "antiferromagnetic", "kind_of_order_is_decided_in_this_method": true, "net_moment_μB_per_formula_unit": 0.0, "site_moments_μB": {"Ni": [1.69, -1.69], "O2": [0.04, -0.04]}, "list_of_orders": [{"order": "the ground state's order (spins opposed in none of the Ni–Ni pairs at 2.71 Å and all at 3.53 Å)", "energy_meV_per_magnetic_atom": -1.8}, {"order": "spins opposed in none of the Ni–Ni pairs at 2.71 Å and half at 3.53 Å", "energy_meV_per_magnetic_atom": -1.2}, {"order": "spins opposed in half of the Ni–Ni pairs at 2.71 Å and 3/4 at 3.53 Å", "energy_meV_per_magnetic_atom": -1.1}, {"order": "parallel spins", "energy_meV_per_magnetic_atom": 0}, {"order": "spins opposed in all of the Ni–Ni pairs at 2.71 Å and half at 3.53 Å", "energy_meV_per_magnetic_atom": 4.3}]}, "structure": {"origin_choice": 2, "cell": {"a": 5.422, "c": 11.876}, "sites": [["Ni", "8c", 0, 0, 0], ["S", "4b", 0, 0.25, 0.375], ["O", "4a", 0, 0.75, 0.125], ["O", "16h", 0, 0.0239, 0.3059]], "relaxed_in": "r²SCAN+U (U = 2.4 eV on Ni)", "starting_structure": "a calculated one from the Alexandria database"}, "ground_state": {"method": "r²SCAN+U", "program": "dft", "energy_above_hull_meV_per_atom": 73}, "notes_on_the_results": {"notes": ["By their coarse meshes of k-points, the list's energies can be several meV off.", "Spins are parallel out to 2.71 Å, and opposed in all of the Ni–Ni pairs at 3.53 Å. The spins form alternating (001) layers, 3.0 Å apart.", "This is the lowest state found from nine collinear starts. The list's distances and energies, per Ni, are from rougher runs with fewer k-points, on the structure relaxed from parallel spins. With the two compared states relaxed and with the full k-points, this state lies 1.9 meV per Ni below parallel spins. The list leaves out further states, from +0.8 up."]}}